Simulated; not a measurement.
{"formula": "TiO2", "space_group": "I4_1/amd", "property": "point defect", "of": {"defect": "interstitial H"}, "method": {"name": "r²SCAN supercell at one k-point, searched from several starting structures in PBEsol, corrected for its size, and set against HSE06's band edges, with the energies of the states that are stable or nearly so from a larger supercell of 144 atoms", "program": "VASP 6.6.1, with our DFT code for the band edges and the permittivity, and pydefect 0.10.1 for the correction", "known_error": "Hydrogen's levels were 0.07 eV from measured ones on average in eight semiconductors, though in wide gaps it came out deep where a shallow state is also seen; formation energies were 0.5 eV off for Schottky and Frenkel pairs, nearly all in halides, and a like calculation of neutral oxygen vacancies was 0.8 eV off; those tests had no larger supercell."}, "notes": ["Charges from +1 to −1 were calculated, in a supercell of 72 atoms whose images lie 9.6 Å apart. There, at one mean-value k-point, away from Γ, VASP relaxed eleven defect structures with PBEsol, and then, with r²SCAN, the best at each charge that the defect held. A relaxation stops, often at its first step in the second functional, once it is predicted to gain under 4 meV more in the first or 8 meV in the second, and that gain is counted. One that runs out of steps may have up to 50 meV left. The size correction (after Kumagai and Oba) uses a static permittivity of 27 to 57 by axis.", "Only the nearest neighbours are listed, so longer bonds may be left out. In such a compound of Ti, HSE06's gap may be too wide as well as too narrow, and the levels' depths err with it. The edges' error also passes into the formation energies of charged states, and of those with a shallow or localised carrier.", "The remaining notes are on the crystal's structure and ground state.", "The gap in r²SCAN is typically 20 to 30% too narrow, by our tests."], "caution": "Some of these results are doubtful; see the notes after them.", "values": {"host_band_gap_eV": 3.64, "stable_charges": [1, 0], "transition_levels": [{"charges": "+1/0", "above_valence_band_eV": 3.63, "below_conduction_band_eV": 0.0, "kind": "shallow donor"}], "formation_energy_with_fermi_level_at_valence_band_top_eV": {"+1": -2.29, "0": 1.34}, "formation_energy_with_fermi_level_in_mid_gap_eV": -0.47, "growth_for_these_energies": {"favours_the_defect": "most", "chemical_potentials_from_elements_at_0_K_eV": {"H": -0.71}, "in_equilibrium_with": ["H₂ gas at 1000 K and 1 bar"]}}, "structure": {"origin_choice": 2, "cell": {"a": 3.778, "c": 9.583}, "sites": [["Ti", "4a", 0, 0.75, 0.125], ["O", "8e", 0, 0.25, 0.0823]], "relaxed_in": "r²SCAN", "starting_structure": "a measured one from the Crystallography Open Database"}, "ground_state": {"method": "r²SCAN", "program": "our DFT code", "energy_above_hull_meV_per_atom": 0, "magnetic_order": "none"}, "notes_on_the_results": {"notes": ["Aligned by the mean electrostatic potential, HSE06's valence-band top lies 0.63 eV below r²SCAN's, and its conduction-band bottom 0.49 eV above r²SCAN's, whose gap is 2.51 eV with the supercell's settings. Unless it is said below, a deep level stays put while those edges move, so its depth changes by that edge's shift.", "With r²SCAN, VASP also relaxed the states that are stable or nearly so in a larger supercell, of 144 atoms whose images lie 12.2 Å apart, and corrected them likewise. That changed their energies by +0.03 eV at +1. The results include those changes, while the structures and any other state's energy are the first cell's. Counting from the valence-band top, the first cell alone gave (+1/0) shallow, under 0.01 eV from the conduction-band bottom by a hydrogen-like model.", "The level (+1/0) is shallow: no deeper state of its electron was found by a search that began in PBEsol, and a hydrogen-like model with a calculated band mass of 0.63 free-electron masses binds it by under 0.01 eV.", "At a charge of +1, it has 1 O at 0.98 Å.", "With the Fermi level at the valence-band top, the formation energy is 6.14 eV at a charge of −1. By these runs that charge is never stable, and in a larger cell the defect may not keep it.", "H₂ is taken as no richer than at 1000 K and 1 bar, and all else is at 0 K. Steam and hydrogen's other gaseous compounds are counted only as solids at 0 K, so in a crystal that hydrogen reduces easily the true formation energy is higher. With the Fermi level less than 2.29 eV above the valence-band top its energy is below zero, so it would form until it had pushed the Fermi level back."]}, "run_times": {"this_property": ["Our DFT code, r²SCAN single point (6 atoms, 147 k-points): 3 s on 4 vCPUs (AMD EPYC).", "Our DFT code, HSE06 single point with band energies (6 atoms, 147 k-points, bands at 5 k-points): 23 s on 16 vCPUs (AMD EPYC).", "Our DFT code, r²SCAN single point with band energies (6 atoms, 243 k-points, bands at 4 k-points): 7 s on 4 vCPUs (AMD EPYC).", "Our DFT code, r²SCAN DFPT Γ-point phonons, permittivity and Born charges with their ground state (6 atoms, 200 k-points, further k-points of its own for the field's response): 23 s on 4 vCPUs (Intel Xeon).", "pydefect, finite-size charge corrections, 16 runs: 2 to 3 s each on 4 vCPUs (AMD EPYC), summing to 36 s.", "Its runs, timed or not, include those on the perfect crystal, and any on an element, but not those behind its hull of competing phases."]}}